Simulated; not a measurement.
{"series": "CH3C(O)CHCCHC* + O* → CH2C(O)CHCCHC* + OH*, on the clean faces of conductors", "what_changes": "the face", "about": "These values are gathered from the members' own records, and the series may have further members that aren't given here. A pair of members is compared in the methods that have both. The methods disagree on it if two put it in opposite orders, each by more than any stated margin, and it's otherwise too close to tell if one is within that margin. Signs are counted likewise. A percentage is null where the mean size is within the margin. Agreement between methods doesn't show that they're right.", "quantities": [{"quantity": "the reaction's energy, in eV", "methods_and_checks": ["Plane-wave PAW DFT. rev-vdW-DF2 made the structures and vibrations, from starts that learned potentials proposed, and r²SCAN+rVV10, optB88-vdW and RPBE are single points on those structures. optB88-vdW is close kin to rev-vdW-DF2, so their agreement shows little, and RPBE has no dispersion, so it binds large fragments too weakly. A star marks what is adsorbed. Each fragment is alone in its cell on a clean face, where a film that grows is crowded and rough. Energies are electronic, with no zero-point energy unless they say so. Against 9 binding energies of H, O and small molecules on Ru, Rh and Ir, derived from measurements, the mean absolute error was 0.33 eV (29% of the mean size) in rev-vdW-DF2, 0.49 (43%) in r²SCAN+rVV10, 0.33 (29%) in optB88-vdW and 0.29 (25%) in RPBE. In rev-vdW-DF2, all of them were too strong. RPBE's error is mostly that of NH₃ and two alkanes, which it binds too weakly or not at all. In rev-vdW-DF2, 7 differences between them of over 0.2 eV (0.61 on average) were 25% off, and 100% had the right sign. So rev-vdW-DF2 missed our pass mark (0.2 eV and 25%, with differences under 50% off and 85% right in sign). Trends between faces are barely tested. No measured case had a halogen, a precursor or a large ligand, or was on Mo or a compound."], "members": [{"member": "Ir(111)", "rev-vdW-DF2": 0.11, "r²SCAN+rVV10": -0.01, "optB88-vdW": 0.17, "RPBE": 0.4}, {"member": "Ru(0001)", "rev-vdW-DF2": 0.38, "r²SCAN+rVV10": 0.39, "optB88-vdW": 0.46, "RPBE": 0.57}], "agreement": {"margin": 0.05, "all methods but RPBE": {"on_each_member's_sign": {"agree": 1, "disagree": 0, "too_close_to_tell": 1}, "on_each_pair's_order": {"agree": 1, "disagree": 0}}, "all methods": {"on_each_member's_sign": {"agree": 1, "disagree": 0, "too_close_to_tell": 1}, "on_each_pair's_order": {"agree": 1, "disagree": 0}}, "r²SCAN+rVV10 against rev-vdW-DF2": {"on_each_member's_sign": {"agree": 1, "disagree": 0, "too_close_to_tell": 1}, "on_each_pair's_order": {"agree": 1, "disagree": 0}, "mean_difference": -0.055, "mean_absolute_difference_as_percent_of_the_mean_size": 26.5, "mean_absolute_difference_in_changes_between_members_as_percent_of_their_mean_size": 48.1}, "optB88-vdW against rev-vdW-DF2": {"on_each_member's_sign": {"agree": 2, "disagree": 0}, "on_each_pair's_order": {"agree": 1, "disagree": 0}, "mean_difference": 0.07, "mean_absolute_difference_as_percent_of_the_mean_size": 28.6, "mean_absolute_difference_in_changes_between_members_as_percent_of_their_mean_size": 7.4}, "RPBE against rev-vdW-DF2": {"on_each_member's_sign": {"agree": 2, "disagree": 0}, "on_each_pair's_order": {"agree": 1, "disagree": 0}, "mean_difference": 0.24, "mean_absolute_difference_as_percent_of_the_mean_size": 98.0, "mean_absolute_difference_in_changes_between_members_as_percent_of_their_mean_size": 37.0}}}, {"quantity": "the barrier, as the rise from the reactants to the highest of them, the top and the products, in eV", "methods_and_checks": ["Plane-wave PAW DFT. rev-vdW-DF2 made the structures and vibrations, from starts that learned potentials proposed, and r²SCAN+rVV10, optB88-vdW and RPBE are single points on those structures. optB88-vdW is close kin to rev-vdW-DF2, so their agreement shows little, and RPBE has no dispersion, so it binds large fragments too weakly. A star marks what is adsorbed. Each fragment is alone in its cell on a clean face, where a film that grows is crowded and rough. Energies are electronic, with no zero-point energy unless they say so. Against 15 barriers of small molecules on Ru, Rh, Ir and NiAl, derived from measurements (three are those of functionals that match molecular beams, one of them RPBE), the mean absolute error was 0.41 eV (46% of the mean size) in rev-vdW-DF2, 0.50 (55%) in r²SCAN+rVV10, 0.35 (39%) in optB88-vdW and 0.16 (18%) in RPBE. On average rev-vdW-DF2 put the 7 from the gas 0.56 eV (77%) too low, the 5 splittings on the surface 0.29 eV (31%) too low and the 3 recombinations 0.28 eV (22%) too high. In rev-vdW-DF2, 29 differences between them of over 0.2 eV (0.87 on average) were 58% off, and 86% had the right sign. So rev-vdW-DF2 missed our pass mark (0.2 eV and 25%, with differences under 50% off and 85% right in sign). RPBE met it. Trends between faces are barely tested. No measured case had a halogen, a precursor or a large ligand, or was on Mo or a silicide."], "members": [{"member": "Ir(111)", "rev-vdW-DF2": 1.05, "r²SCAN+rVV10": 1.06, "optB88-vdW": 1.06, "RPBE": 1.25}, {"member": "Ru(0001)", "rev-vdW-DF2": 1.53, "r²SCAN+rVV10": 1.69, "optB88-vdW": 1.55, "RPBE": 1.53}], "agreement": {"margin": 0.05, "all methods but RPBE": {"on_each_member's_sign": {"agree": 2, "disagree": 0}, "on_each_pair's_order": {"agree": 1, "disagree": 0}}, "all methods": {"on_each_member's_sign": {"agree": 2, "disagree": 0}, "on_each_pair's_order": {"agree": 1, "disagree": 0}}, "r²SCAN+rVV10 against rev-vdW-DF2": {"on_each_member's_sign": {"agree": 2, "disagree": 0}, "on_each_pair's_order": {"agree": 1, "disagree": 0}, "mean_difference": 0.085, "mean_absolute_difference_as_percent_of_the_mean_size": 6.6, "mean_absolute_difference_in_changes_between_members_as_percent_of_their_mean_size": 31.2}, "optB88-vdW against rev-vdW-DF2": {"on_each_member's_sign": {"agree": 2, "disagree": 0}, "on_each_pair's_order": {"agree": 1, "disagree": 0}, "mean_difference": 0.015, "mean_absolute_difference_as_percent_of_the_mean_size": 1.2, "mean_absolute_difference_in_changes_between_members_as_percent_of_their_mean_size": 2.1}, "RPBE against rev-vdW-DF2": {"on_each_member's_sign": {"agree": 2, "disagree": 0}, "on_each_pair's_order": {"agree": 1, "disagree": 0}, "mean_difference": 0.1, "mean_absolute_difference_as_percent_of_the_mean_size": 7.8, "mean_absolute_difference_in_changes_between_members_as_percent_of_their_mean_size": 41.7}}}]}